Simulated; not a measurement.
{"formula": "NaLi3SiO4", "space_group": "I4_1/a", "property": "self-trapping of a carrier as a small polaron", "of": {"carrier": "electron"}, "method": {"name": "r²SCAN supercell at one k-point, searched from several distortions in PBEsol, with the carrier's self-interaction avoided by taking its energy from an orbital of the distorted, neutral cell and its forces from a run with a twentieth of it", "program": "VASP 6.6.1, with our DFT code for the permittivities", "known_error": "In 34 cases in oxides and halides, of which only three were free holes, it agreed with measurement on whether a carrier traps itself."}, "notes": ["A starting distortion around a single atom was calculated for Na and Li, and for no other element.", "Only a few of the crystal's bonds and sites were distorted, so a trap elsewhere isn't ruled out.", "The remaining notes are on the crystal's structure and ground state.", "The gap in r²SCAN is typically 20 to 30% too narrow, by our tests."], "values": {"trapping_energy_eV": 0.0}, "structure": {"origin_choice": 2, "cell": {"a": 10.731, "c": 12.571}, "sites": [["Na", "16f", 0.2214, 0.0136, 0.4046], ["Li", "16f", 0.0003, 0.385, 0.3212], ["Li", "16f", 0.0201, 0.092, 0.056], ["Li", "16f", 0.03, 0.0895, 0.5632], ["Si", "16f", 0.0383, 0.0691, 0.8054], ["O", "16f", 0.0397, 0.3982, 0.9138], ["O", "16f", 0.0519, 0.4234, 0.7009], ["O", "16f", 0.0829, 0.4235, 0.1834], ["O", "16f", 0.0951, 0.4138, 0.453]], "relaxed_in": "r²SCAN", "starting_structure": "a measured one from the Crystallography Open Database"}, "ground_state": {"method": "r²SCAN", "program": "our DFT code", "energy_above_hull_meV_per_atom": 0, "magnetic_order": "none"}, "notes_on_the_results": {"notes": ["The supercell has 72 atoms, and its images lie 9.9 Å apart. In that cell, at one mean-value k-point, away from Γ, VASP relaxed five starting distortions with PBEsol, in which none bound the electron, and then the likeliest of them with r²SCAN. In r²SCAN, at that k-point, the undistorted cell's lowest empty orbital is 49% on O, 23% on Na, 23% on Li and 6% on Si, counting only what lies within spheres about the atoms, which would miss much of it if it is s-like.", "No self-trapped electron was found. From the likeliest starting structure it spread too far to count as localised in both functionals, even when the forces that it exerts on the atoms were artificially increased. So the trapping energy is given as 0. A large polaron, wider than the cell, isn't ruled out."]}, "run_times": {"this_property": ["Our DFT code, r²SCAN single point (72 atoms, 16 k-points): 7 s on 16 vCPUs (AMD EPYC).", "Our DFT code, r²SCAN DFPT Γ-point phonons, permittivity and Born charges with their ground state (72 atoms, 16 k-points, further k-points of its own for the field's response): 4.5 min on 16 vCPUs (AMD EPYC).", "pydefect, finite-size charge corrections: 3 s on 4 vCPUs (AMD EPYC)."]}}